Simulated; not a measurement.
{"formula": "Gd2Fe17N3", "space_group": "R-3m", "property": "electric field gradients and quadrupole couplings", "method": {"name": "r²SCAN", "program": "dft", "known_error": "In our tests on 74 crystals, none a known magnet or with a U, 83 quadrupole couplings lay typically 10% from the measured ones, but small ones can be far off, and in four salts with nearly degenerate d orbitals Fe's Mössbauer splittings were mostly 1.6 to 3 times too large."}, "notes": ["The gradients are for atoms at rest. Vzz is the tensor's principal value of largest size. A coupling is the size of eQVzz/h, for the isotope's tabulated quadrupole moment Q (Stone, IAEA, INDC(NDS)-0833, 2021). A site's number counts its element's sites in the structure's order.", "Spin–orbit coupling is left out, which can move the gradients at and beside Gd. In our tests it moved some heavy elements' by next to nothing, and Bi's in Bi₂Se₃ by over half.", "The gradient at Gd is less sure than the known error says: in our tests on three metals, Gd's was 0.4 to 1.6 times the measured one.", "The gradients are those of the magnetic state, whose order, uneven filling of the orbitals or slight distortion can give a site a gradient or an asymmetry that the structure's symmetry forbids. Where it makes a site's atoms differ, the largest is given. An NQR line leaves out the hyperfine field of that order, which would split it.", "The remaining notes are on the crystal's structure and ground state.", "r²SCAN can give a metal moments that are too large, or that the real one lacks, and can choose the wrong order.", "r²SCAN puts the magnetic metals Cr, Fe and Co too low in energy beside many of their compounds, so this crystal's energy above the hull may be too high."], "caution": "Some of these results are doubtful; see the notes after them.", "structure": {"cell": {"a": 8.72, "c": 12.59}, "sites": [["Gd", "6c", 0, 0, 0.3416], ["Fe", "6c", 0, 0, 0.0956], ["Fe", "9d", 0.5, 0, 0.5], ["Fe", "18f", 0.2827, 0, 0], ["Fe", "18h", 0.1621, 0.8379, 0.1799], ["N", "9e", 0.5, 0, 0]], "relaxed_in": "r²SCAN", "starting_structure": "a calculated one from the Open Quantum Materials Database"}, "values": {"sites": {"Gd": {"Vzz_1e21_V_per_m2": 12.7, "asymmetry": 0.0, "isotope": "155Gd", "quadrupole_coupling_size_MHz": 390, "highest_NQR_line_MHz": 195}, "Fe1": {"Vzz_1e21_V_per_m2": 1.11, "asymmetry": 0.0}, "Fe2": {"Vzz_1e21_V_per_m2": 5.76, "asymmetry": 0.17}, "Fe3": {"Vzz_1e21_V_per_m2": -1.58, "asymmetry": 0.88}, "Fe4": {"Vzz_1e21_V_per_m2": 5.54, "asymmetry": 0.44}, "N": {"Vzz_1e21_V_per_m2": -1.94, "asymmetry": 0.07, "Vzz_axis": "at right angles to c", "isotope": "14N", "quadrupole_coupling_size_MHz": 0.959, "highest_NQR_line_MHz": 0.735}}}, "ground_state": {"method": "r²SCAN", "program": "dft", "energy_above_hull_meV_per_atom": 92, "magnetic_order": "ferrimagnetic"}, "notes_on_the_results": {"notes": ["Among the atoms of N, Vzz lies along 3 different directions.", "By Löwdin's projections, N's p orbital along the axis of Vzz holds 1.50 electrons, and the two across it 1.42 each on average. These counts move charge from anions to cations, so they compare only between sites with like neighbours, and to about 0.03 electron. In our tests an imbalance of under 0.2 electron followed the gradient poorly.", "At Gd, Fe1, Fe2, Fe3 and Fe4, a coarser mesh of k-points may change the gradient by up to a quarter, or by 0.04 × 10²¹ V/m² where it is small.", "Where the asymmetry is near 1, Vzz's sign and axis say little."]}, "run_times": {"this_property": ["r²SCAN single point with electric field gradients, 2 runs (22 atoms, spin-polarised): 1.7 min (400 k-points) and 2.4 min (864 k-points) on 16 vCPUs (AMD EPYC).", "r²SCAN single point (22 atoms, 400 k-points, spin-polarised): 1.7 min on 16 vCPUs (AMD EPYC).", "Together these used 94 vCPU-minutes."]}}